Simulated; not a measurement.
{"formula": "MgTe", "space_group": "R-3m", "property": "orbital make-up of the electronic states", "method": {"name": "r²SCAN+rVV10, with Löwdin's projections of the states", "program": "our DFT code", "known_error": "In our tests on 61 crystals, our DFT code and VASP agreed within 0.05 eV on a centre and 1 point on a share nine times in ten, but another choice of orbitals often changes a share by 10 to 60% of itself, and typically moves a centre by 0.1 eV, or by 0.3 for an early metal's d and 0.7 for a metal's p."}, "notes": ["Our DFT code projects the states on free atoms' orbitals, made orthogonal by Löwdin's method, and our own script averages over energy, so counts and shares are approximate.", "A shell's centre is the mean energy of the middle 80% of its filled states, over all its element's atoms, and its marks are the means around their 10% and 90% points. Its count includes its share of the bonds, so a formally empty shell has one too.", "Energies are from the valence-band top, and states are counted down to −17 eV. A shell may have gaps between its marks, so its centre is a mean and needn't be a level. Weight in a distant band can pull a mark far out, and the centre too.", "The shares of the highest filled and the lowest empty state are means over any states that are degenerate with them. Those within 0.3 eV can differ, since a flatter band nearby can outweigh that state.", "These states are calculated without spin–orbit coupling, which would split Te 5p.", "The remaining notes are on the crystal's structure and ground state.", "The gap in r²SCAN+rVV10 is typically 20 to 30% too narrow, by our tests.", "With spin–orbit coupling a gap in r²SCAN+rVV10 is usually too narrow, so it needn't be nearer the real one than the gap without."], "caution": "Some of these results are doubtful; see the notes after them.", "values": {"filled_shells": {"Te 5s": {"electrons_per_atom": 1.9, "centre_eV": -10.31, "lower_mark_eV": -10.7, "upper_mark_eV": -8.9}, "Te 5p": {"electrons_per_atom": 5.2, "centre_eV": -1.82, "lower_mark_eV": -3.3, "upper_mark_eV": -0.7}}, "shares_within_0.3_eV_of_the_valence_band_top_percent": {"Te 5p": 97, "Te 5s": 1, "the rest": 3}, "shares_within_0.3_eV_of_the_conduction_band_bottom_percent": {"Te 5p": 2, "the rest": 98}, "shares_of_the_highest_filled_state_percent": {"Te 5p": 97, "the rest": 3}, "shares_of_the_lowest_empty_state_percent": {"Te 5p": 1, "the rest": 99}}, "structure": {"cell": {"a": 4.633, "c": 21.359}, "sites": [["Mg", "6c", 0, 0, 0.1173], ["Te", "6c", 0, 0, 0.2526]], "relaxed_in": "r²SCAN+rVV10", "starting_structure": "a calculated one from the Alexandria database"}, "ground_state": {"method": "r²SCAN+rVV10", "program": "our DFT code", "energy_above_hull_meV_per_atom": 71, "magnetic_order": "none"}, "notes_on_the_results": {"notes": ["The rest of the states lies in shells that aren't named, such as most elements' outer s, or in no orbital, as between the atoms. At the conduction-band bottom it is so large that the named shells are a poor description. Most metals' empty p shells aren't projected on, so their neighbours' counts and shares take in part of that weight.", "The remaining notes are on the crystal's structure and ground state.", "The crystal's relaxation began in space group P-3m1 with 12 atoms in the primitive cell, and ended within 0.03 Å of the higher symmetry of space group R-3m.", "The crystal lies 71 meV per atom above another structure of this formula, a measured one (COD 1538744) in space group P6_3mc."]}, "run_times": {"this_property": ["Our DFT code, r²SCAN+rVV10 single point with density of states (4 atoms, 7×7×7 k-mesh, 15×15×15 k-mesh for the density of states): 9 s on 16 vCPUs (AMD EPYC)."]}}